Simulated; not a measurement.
{"formula": "C10H8Cl2N2S2Si", "space_group": "P-1", "property": "band gap", "method": {"name": "HSE06, without phonons or spin–orbit coupling, but for the values that name the coupling", "program": "dft", "known_error": ""}, "notes": ["HSE06's band edges were sought on its k-mesh, at points where the ground state's bands lie at or near their edges, and where its own levels pointed to a narrower gap. So a place that symmetry doesn't fix is usually taken from those bands, and is only rough.", "Coordinates of k are in the reciprocal axes of the conventional cell."], "values": {"band_gap_eV": 3.46, "gap_type": "indirect", "valence_top_at": "Γ", "conduction_bottom_at": "near k = (−0.33, 0.07, 0.11)", "least_direct_gap_eV": 3.51, "least_direct_gap_at": "near k = (0.06, 0.03, −0.1)", "band_gap_with_spin_orbit_eV": 3.45}, "structure": {"cell": {"a": 6.963, "b": 8.034, "c": 12.055, "alpha": 83.22, "beta": 87.16, "gamma": 67.05}, "sites": [["N", "2i", 0.1698, 0.2041, 0.386], ["N", "2i", 0.3242, 0.0735, 0.1872], ["H", "2i", 0.1972, 0.9682, 0.4854], ["H", "2i", 0.2093, 0.0052, 0.9303], ["H", "2i", 0.21, 0.3168, 0.9177], ["H", "2i", 0.2734, 0.5575, 0.4495], ["H", "2i", 0.3288, 0.058, 0.6487], ["H", "2i", 0.3665, 0.3579, 0.6287], ["H", "2i", 0.4885, 0.6233, 0.1703], ["H", "2i", 0.4748, 0.2462, 0.136], ["Si", "2i", 0.0481, 0.2096, 0.2438], ["C", "2i", 0.1881, 0.3672, 0.3731], ["C", "2i", 0.2178, 0.0956, 0.4823], ["C", "2i", 0.2615, 0.4261, 0.4598], ["C", "2i", 0.2909, 0.1469, 0.5713], ["C", "2i", 0.3128, 0.3136, 0.5593], ["C", "2i", 0.3245, 0.9034, 0.1996], ["C", "2i", 0.34, 0.0331, 0.894], ["C", "2i", 0.3407, 0.2077, 0.8853], ["C", "2i", 0.4914, 0.758, 0.1621], ["C", "2i", 0.4876, 0.1067, 0.1421], ["S", "2i", 0.0944, 0.9113, 0.2642], ["S", "2i", 0.0989, 0.4728, 0.2418], ["Cl", "2i", 0.0822, 0.7205, 0.9242], ["Cl", "2i", 0.261, 0.7059, 0.6765]], "relaxed_in": "r²SCAN+rVV10", "starting_structure": "a measured one from the Crystallography Open Database"}, "ground_state": {"method": "r²SCAN+rVV10", "program": "dft", "energy_above_hull_meV_per_atom": 245, "band_gap_eV": 2.72, "magnetic_order": "none"}, "notes_on_the_results": {"notes": ["The gap with spin–orbit coupling is HSE06's, less the 0.01 eV that the coupling takes from the gap in r²SCAN on this structure."]}, "run_times": {"this_property": ["HSE06 single point with band energies (50 atoms, 18 k-points, bands at 9 k-points): 65 s on 32 vCPUs (Intel Xeon).", "r²SCAN single point, 2 runs (50 atoms): 9 s (18 k-points) and 41 s (80 k-points) on 16 vCPUs (Intel Xeon).", "r²SCAN single point with band energies, 3 runs (50 atoms, 18 k-points): from 13 s (bands at 53 k-points) to 28 s (bands at 15 k-points) on 16 vCPUs, summing to 59 s.", "r²SCAN+SOC single point with band energies (50 atoms, 18 k-points, with a search for the band edges over many further k-points): 48 s on 16 vCPUs (Intel Xeon).", "Together these used 77 vCPU-minutes.", "Of these, the runs added for a study of the band edges with spin–orbit coupling (methods run: r²SCAN, r²SCAN+SOC) used 42 vCPU-minutes.", "A calculation may also rest on runs that weren't added for it."]}}